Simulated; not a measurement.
{"formula": "SeO2", "space_group": "P2_12_12_1", "property": "effective masses", "method": {"name": "r²SCAN+rVV10 without spin–orbit coupling or phonons, as the bare bands' conductivity masses, averaged over each edge's carriers at 300 K", "program": "The DFT code and BoltzTraP2 26.3.1", "known_error": "We have no test on bands as narrow as its holes', whose masses depend strongly on the functional, and whose real carriers often hop as small polarons, while in our tests the electrons' masses of 12 semiconductors were 8% off HSE06's."}, "notes": ["A carrier's mass is the harmonic mean over directions.", "The distance to the next band is the least at one k-point, among the states within 0.1 eV of the edge.", "Coordinates of k are in the reciprocal axes of the conventional cell.", "The remaining notes are on the crystal's structure and ground state.", "The gap in r²SCAN+rVV10 is typically 20 to 30% too narrow, by our tests."], "caution": "The crystal's structure or ground state is in some doubt; see the notes after the results.", "structure": {"cell": {"a": 4.285, "b": 4.993, "c": 8.026}, "sites": [["Se", "4a", 0.1718, 0.0676, 0.4024], ["O", "4a", 0.1959, 0.1971, 0.2174], ["O", "4a", 0.2203, 0.6386, 0.0334]], "relaxed_in": "r²SCAN+rVV10", "starting_structure": "a calculated one from the Alexandria database"}, "values": {"electron_mass_mₑ": 1.8, "electron_masses_by_direction_mₑ": {"along a": 1.1, "along c": 2.3, "along b": 3.2}, "electron_density_of_states_mass_mₑ": 5.7, "effective_density_of_conduction_states_at_300_K_per_cm3": 3.4e+20, "conduction_bottom_at": "near k = (0, 0, 0.38)", "distance_to_the_next_conduction_band_eV": 0.0, "hole_mass_mₑ": 5.6, "hole_masses_by_direction_mₑ": {"along c": 2.8, "along a": 9.9, "along b": 13}, "hole_density_of_states_mass_mₑ": 14, "effective_density_of_valence_states_at_300_K_per_cm3": 1.4e+21, "valence_top_at": "near k = (0.21, 0, 0)", "distance_to_the_next_valence_band_eV": 0.0}, "ground_state": {"method": "r²SCAN+rVV10", "program": "dft", "energy_above_hull_meV_per_atom": 20, "magnetic_order": "none"}, "notes_on_the_results": {"notes": ["The conduction band comes within 0.02 eV of its bottom at a point near k = (0, 0.27, 0) too.", "The remaining notes are on the crystal's structure and ground state.", "The crystal lies 20 meV per atom above another structure of this formula, a measured one (COD 9008418) in space group P4_2/mbc."]}, "run_times": {"this_property": ["r²SCAN+rVV10 single point with band energies, 6 runs (12 atoms, 72 k-points): from 10 s (bands at 69 k-points) to 22 s (bands at 320 k-points) on 16 vCPUs (AMD EPYC), summing to 89 s.", "r²SCAN+rVV10 single point with band energies (12 atoms, 72 k-points, bands at 2 k-points): 14 s on 4 vCPUs (AMD EPYC).", "BoltzTraP2, band interpolation and Boltzmann transport (12 atoms, 6 bands, 655 irreducible k-points): 24 s on 4 vCPUs (Intel Xeon).", "Together these used 26 vCPU-minutes."]}}